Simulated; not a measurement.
{"material": "amorphous Si₅₄Mg₂₇B₁₀Ca₉ oxynitride with 23% N", "nominal_atomic_percent": {"B": 4.12, "Ca": 3.71, "Mg": 11.13, "N": 13.52, "O": 45.26, "Si": 22.26}, "how_its_cells_were_made": "The learned potential PET-MAD-S 1.6 cooled 6 melts of about 102 atoms (starting temperature 3800 to 4300 K) at 100 to 120 K/ps, with its pressure corrected to DFT's, to 45% of their starting temperature, and then to 300 K in a few ps. VASP, in r²SCAN+rVV10 without spin, then relaxed each glass's atoms and volume at 0 K. Springs kept the hot anions from pairing. So fast a quench leaves more disorder than a real glass has, and the composition may really crystallise or unmix.", "caution": "Some of these results are doubtful; see the notes after them.", "cells": 6, "density": {"method": "The volume that VASP's r²SCAN+rVV10 gave after the learned potential's quench.", "known_error": "It was 4% from the measured density (root mean square) in 45 oxide glasses and dense films.", "g_per_cm3": 2.75}, "thermal_conductivity": {"method": "Calculated by the harmonic theory of Allen and Feldman, in r²SCAN+rVV10 without spin, by our plane-wave PAW DFT code. That relaxed each cell's atoms again at its volume, to 0.003 eV/Å, and found its force constants by perturbation theory, at 500 eV and Γ. They were interpolated to 4×4×4 wavevectors, with the long-ranged forces of the Born charges. A mode's diffusivity sums its couplings to the others by the heat flux, and we gave that sum's delta function a Gaussian's standard deviation of 1.4 to 1.5 meV, which is four spacings of the lower half of the modes. The modes have Bose–Einstein statistics, and the structure is frozen at every temperature. Anharmonicity, the long free paths of sound waves, any electrons' heat and a film's interfaces are left out.", "known_error": "It usually reads low, and it failed its check on films. For about 55 bulk oxide glasses at room temperature, it gave a median 0.8 of the measured value, and 0.65 to 1.1 for eight in ten. About a quarter of those were measured as diffusivities, which we multiplied by our own heat capacities. For 19 oxide and nitride films the median was 0.8 too, but that range was 0.5 to 1.6, and it predicted the changes between one laboratory's films no better than assuming none. In–Zn and In–Ga–Zn oxides read 0.45 to 0.75, and no oxide of Hf or Zr could be checked. Other temperatures are nearly unchecked, and the cold values can be much lower still, as Si₃N₄'s was at 100 K.", "numerical_tests": "In tests on three to fourteen oxide cells each, other k-points, a higher cutoff or HSE06 moved the value at 300 K by under 2%. Twice the atoms moved Al₂O₃'s by 2%, and SiO₂'s by −1 ± 8%. VASP's force constants, with our own sum, agreed within 3% in two cells.", "at_300_k_w_per_m_k": 1.01, "its_standard_error_over_the_cells": 0.03, "by_cell_at_300_k_w_per_m_k": {"1": 0.989, "2": 1.04, "3": 1.07, "4": 0.883, "5": 1.08, "6": 1.03}, "thermal_diffusivity_at_300_k_mm2_per_s": 0.476, "by_temperature_w_per_m_k": {"100 K": 0.473, "150 K": 0.688, "200 K": 0.836, "250 K": 0.94, "300 K": 1.01, "400 K": 1.11, "500 K": 1.17, "600 K": 1.21}}, "minimum_thermal_conductivity": {"method": "Cahill and Pohl's formula, for comparison, with the speeds of sound from Voigt's averages of VASP's r²SCAN+rVV10 elastic constants. For those a learned potential proposed how the ions follow a strain.", "known_error": "For about 75 oxides and nitrides, the value at 300 K was a median 1.0 times the measured one, and 0.7 to 1.6 for eight in ten. Such cells' Young's moduli average about a fifth under the measured ones, so the speeds are probably a tenth low.", "longitudinal_and_transverse_speeds_km_per_s": [6.84, 3.81], "at_300_k_w_per_m_k": 1.2, "at_high_temperature_w_per_m_k": 1.5}, "thermodynamics": {"method": "Our harmonic sums over the same r²SCAN+rVV10 modes of our DFT code, at constant volume.", "known_error": "They weren't checked against measurements. They leave out anharmonicity, expansion, the glass transition and the configurational entropy.", "heat_capacity_j_per_g_k": {"100 K": 0.26, "150 K": 0.427, "200 K": 0.566, "250 K": 0.68, "300 K": 0.773, "400 K": 0.91, "500 K": 1.0, "600 K": 1.06}, "vibrational_entropy_at_300_k_j_per_k_and_mole_of_atoms": 14.0, "zero_point_energy_mev_per_atom": 98.0}, "vibrations": {"method": "Our sums over the same harmonic r²SCAN+rVV10 modes and Allen–Feldman diffusivities of our DFT code, with the cells pooled. A participation ratio is 1 where all atoms share a mode's energy equally.", "known_error": "They weren't checked against measurements. In four cells of various glasses, VASP's wavenumbers agreed within about 5 cm⁻¹ (root mean square). So small a cell describes the lowest band poorly, and overstates a localised mode's participation ratio.", "columns": ["per cent of the modes", "their mean diffusivity in mm²/s", "per cent of the conductivity at 300 K", "their mean participation ratio at Γ", "per cent of the infrared intensity at Γ, by the Born charges of every cell"], "by_wavenumber_per_cm": {"0 to 100": [4.0, 0.988, 13.1, 0.3, 0.6], "100 to 200": [12.5, 0.673, 27.1, 0.41, 1.9], "200 to 300": [14.5, 0.55, 23.9, 0.43, 3.5], "300 to 400": [13.3, 0.451, 16.2, 0.45, 6.2], "400 to 500": [11.7, 0.359, 9.8, 0.44, 8.8], "500 to 600": [9.2, 0.271, 4.9, 0.37, 8.1], "600 to 700": [6.1, 0.17, 1.7, 0.27, 4.3], "700 to 800": [5.5, 0.136, 1.0, 0.2, 6.7], "800 to 900": [5.1, 0.119, 0.6, 0.14, 12.2], "900 to 1000": [6.7, 0.158, 0.8, 0.16, 17.5], "1000 to 1100": [6.2, 0.206, 0.7, 0.15, 14.8], "1100 to 1200": [2.7, 0.151, 0.2, 0.08, 5.3], "1200 to 1300": [1.4, 0.131, 0.1, 0.04, 4.1], "1300 to 1400": [0.7, 0.072, 0.0, 0.02, 3.1], "1400 to 1500": [0.5, 0.073, 0.0, 0.03, 1.9], "1500 to 1600": [0.1, 0.072, 0.0, 0.02, 0.3], "1800 to 1900": [0.1, 0.044, 0.0, 0.02, 0.5], "1900 to 2000": [0.1, 0.023, 0.0, 0.02, 0.4]}}, "dielectric_response": {"method": "Perturbation theory in r²SCAN+rVV10 by our DFT code, on a shifted 2×2×2 mesh, with the ions' part from the harmonic modes at Γ. One soft mode can dominate that part in a cell, so these are medians over every cell.", "known_error": "These weren't themselves checked against measurements. In 356 oxide cells both constants were a median 2% above those of a method in VASP, whose static constant erred by about 25% against measured oxides. That one was 1.6 to 1.8 times too high for five of nine films with much La or Zr, and only 0.4 to 0.6 of the four highest measured constants, those of Nb₂O₅, SrTa₂O₆, LaLuO₃ and a bismuth borate.", "electronic_dielectric_constant": 2.84, "static_dielectric_constant": 7.89, "mean_born_charges_e": {"B": 2.03, "Ca": 2.41, "Mg": 2.05, "N": -2.08, "O": -1.8, "Si": 3.11}}, "notes_on_the_results": {"caution": ["In these cells, as last relaxed in r²SCAN+rVV10 by our DFT code, boron has only two neighbours within 2 Å at 2 of 25 sites. The learned potential's fast quench often leaves such atoms, which a real glass needn't have. In r²SCAN+rVV10, cells with them typically have a harmonic mode at 1,800 to 2,100 cm⁻¹, which cells without them lack."]}, "run_times": ["r²SCAN+rVV10 relaxation, perturbation theory with a field and Allen–Feldman sums in our DFT code, 6 runs (100 to 104 atoms): 391 to 611 s each on 16 vCPUs (AMD EPYC)."]}